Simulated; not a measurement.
{"formula": "Ba3SnNb2O9", "space_group": "P-3m1", "property": "band gap", "method": {"name": "HSE06, without phonons or spin–orbit coupling, but for the values that name the coupling", "program": "dft", "known_error": "In our tests on 25 oxides of early transition metals to which it gave 2 to 4 eV, HSE06 missed the measured gap, mostly an edge of absorption, by 0.4 eV on average, and was usually too wide."}, "notes": ["The change that spin–orbit coupling makes to the gap is from HSE06 made self-consistent with it."], "values": {"band_gap_eV": 2.06, "gap_type": "direct", "valence_top_at": "A", "conduction_bottom_at": "A", "least_direct_gap_eV": 2.06, "band_gap_with_spin_orbit_eV": 2.04, "least_direct_gap_with_spin_orbit_eV": 2.04}, "structure": {"cell": {"a": 5.915, "c": 7.655}, "sites": [["Ba", "1a", 0, 0, 0], ["Ba", "2d", "1/3", "2/3", 0.3035], ["Sn", "1b", 0, 0, 0.5], ["Nb", "2d", "1/3", "2/3", 0.8342], ["O", "3e", 0.5, 0, 0], ["O", "6i", 0.1746, 0.8254, 0.7045]], "relaxed_in": "r²SCAN", "starting_structure": "a calculated one from the Alexandria database"}, "ground_state": {"method": "r²SCAN", "program": "dft", "energy_above_hull_meV_per_atom": 123, "band_gap_eV": 1.36, "band_gap_with_spin_orbit_eV": 1.34, "magnetic_order": "none"}, "run_times": {"this_property": ["HSE06 single point with band energies (15 atoms, 100 k-points, bands at 3 k-points): 38 s on 16 vCPUs (AMD EPYC).", "HSE06 single point (15 atoms, 18 k-points): 8 s on 16 vCPUs (AMD EPYC).", "HSE06+SOC single point (15 atoms, 18 k-points): 49 s on 16 vCPUs (AMD EPYC).", "Together these used 25 vCPU-minutes."]}}